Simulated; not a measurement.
{"formula": "CoMoO3(SeO3)·H2O", "space_group": "P-1", "property": "orbital make-up of the electronic states", "method": {"name": "r²SCAN+U (U = 2.3 eV on Co and 2.7 eV on Mo), with Löwdin's projections of the states", "program": "our DFT code", "known_error": "In our tests on eleven compounds of Cr to Ni, VASP's U, which acts on other orbitals than our DFT code's, gave the d states 1 to 9 points more of the valence edge, in one made the lowest empty state another band's, and moved the d states' centre up by up to 0.4 eV and the anion's p down by up to 0.6 in the five where those were compared, while another choice of orbitals often changes a share by 10 to 60% of itself."}, "notes": ["Our DFT code projects the states on free atoms' orbitals, made orthogonal by Löwdin's method, and our own script averages over energy, so counts and shares are approximate.", "A shell's centre is the mean energy of the middle 80% of its filled states, over all its element's atoms, and its marks are the means around their 10% and 90% points. Its count includes its share of the bonds, so a formally empty shell has one too.", "What a shell has below the lowest energy that is counted, as in the 2s bands of N, O and F, is left out, so its count can be short.", "Energies are from the valence-band top, and states are counted down to −12 eV. A shell may have gaps between its marks, so its centre is a mean and needn't be a level. Weight in a distant band can pull a mark far out, and the centre too.", "The U lowers the filled states of the shell that it acts on and raises the empty ones, so these figures depend on its size.", "The shares of the highest filled and the lowest empty state are means over any states that are degenerate with them. Those within 0.3 eV can differ, since a flatter band nearby can outweigh that state.", "The rest of the states lies in shells that aren't named, such as most elements' outer s, or in no orbital, as between the atoms. Most metals' empty p shells aren't projected on, so their neighbours' counts and shares take in part of that weight.", "These states are calculated without spin–orbit coupling, which would split Se 4p.", "The remaining notes are on the crystal's structure and ground state.", "In our tests on oxides, the gap in r²SCAN with a U missed measured ones by 0.5 eV on average, and was about as often too wide as too narrow.", "r²SCAN+U can choose the wrong magnetic order, or give one to a crystal that really has none."], "caution": "The crystal's structure or ground state is in some doubt; see the notes after the results.", "values": {"filled_shells": {"Co 3d": {"electrons_per_atom": 7.1, "centre_eV": -2.22, "lower_mark_eV": -5.1, "upper_mark_eV": -0.2}, "Mo 4d": {"electrons_per_atom": 3.3, "centre_eV": -4.67, "lower_mark_eV": -6.3, "upper_mark_eV": -2.6}, "H 1s": {"electrons_per_atom": 0.4, "centre_eV": -7.5, "lower_mark_eV": -8.5, "upper_mark_eV": -4.0}, "Se 4p": {"electrons_per_atom": 2.1, "centre_eV": -5.05, "lower_mark_eV": -7.1, "upper_mark_eV": -1.5}, "O 2p": {"electrons_per_atom": 4.9, "centre_eV": -3.28, "lower_mark_eV": -6.6, "upper_mark_eV": -1.1}}, "shares_within_0.3_eV_of_the_valence_band_top_percent": {"Co 3d": 70, "O 2p": 25, "Mo 4d": 1, "Se 4p": 1, "the rest": 2}, "shares_within_0.3_eV_of_the_conduction_band_bottom_percent": {"Mo 4d": 59, "O 2p": 29, "Co 3d": 4, "Se 4p": 3, "the rest": 6}, "shares_of_the_highest_filled_state_percent": {"Co 3d": 75, "O 2p": 23, "Mo 4d": 1, "the rest": 1}, "shares_of_the_lowest_empty_state_percent": {"Mo 4d": 64, "O 2p": 26, "Se 4p": 4, "Co 3d": 1, "the rest": 6}}, "structure": {"cell": {"a": 4.973, "b": 6.622, "c": 8.876, "alpha": 91.04, "beta": 97.75, "gamma": 110.07}, "sites": [["Co", "1a", 0, 0, 0], ["Co", "1h", 0.5, 0.5, 0.5], ["Mo", "2i", 0.2056, 0.9052, 0.6056], ["H", "2i", 0.3839, 0.3644, 0.1365], ["H", "2i", 0.4624, 0.7411, 0.9809], ["Se", "2i", 0.1405, 0.6885, 0.2415], ["O", "2i", 0.1459, 0.9583, 0.7864], ["O", "2i", 0.1636, 0.1897, 0.5103], ["O", "2i", 0.2153, 0.7839, 0.0735], ["O", "2i", 0.2687, 0.6619, 0.6048], ["O", "2i", 0.3341, 0.5261, 0.2776], ["O", "2i", 0.3677, 0.9145, 0.3712], ["O", "2i", 0.3571, 0.256, 0.0541]], "relaxed_in": "r²SCAN+U (U = 2.3 eV on Co and 2.7 eV on Mo)", "starting_structure": "a measured one from the Crystallography Open Database"}, "ground_state": {"method": "r²SCAN+U", "program": "our DFT code", "energy_above_hull_meV_per_atom": 0, "magnetic_order": "antiferromagnetic"}, "notes_on_the_results": {"notes": ["The remaining notes are on the crystal's structure and ground state.", "The electrons with a U may settle in several states, and this is the lowest that a search found in this cell."]}, "run_times": {"this_property": ["Our DFT code, r²SCAN+U single point with density of states (48 atoms, 45 k-points, 396-point k-mesh for the density of states, spin-polarised): 4.8 min on 16 vCPUs (AMD EPYC)."]}}